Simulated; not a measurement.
{"defect": "a dangling bond on Si, backed by three O", "passivant": "B in place of the Si", "place": "4.6 Å into the amorphous SiO₂ from interface 1, the Si face, (0001), of 4H-SiC under SiO₂", "stack": "SiO₂ on the polar faces of 4H-SiC", "series": ["one dangling bond's passivants (at H189, a dangling bond on Si, backed by three O) in a stack of SiO₂ on the polar faces of 4H-SiC, by the passivant", "B in place of the Si on the dangling bonds in a stack of SiO₂ on the polar faces of 4H-SiC"], "model": "The clean cell has 282 atoms and is 11.1 × 11.1 Å in the plane. It repeats 15 Å of 4H-SiC and 11 Å of amorphous SiO₂, with no vacuum. In the plane the 4H-SiC has r²SCAN's lattice constant (a = 3.078 Å). The film is one small, fully bonded network of about 2.2 g/cm³, which stands in for the glass. Interface 1 has 11 Si–O bonds to the film, with one C adatom on three Si. Interface 2 has eight C–Si and three C–O bonds to the film. The cell is one of 48 networks that were annealed by switching bonds under a model of springs, with eight H atoms on chosen sorts of site. The learned potential PET-MAD relaxed the lowest, and r²SCAN chose among eight for a low energy, a clean gap, a small field in the channel and a usual density. The cell was aged until 47 anneals and pushes with PET-MAD proposed nothing that r²SCAN put 0.01 eV lower. r²SCAN then relaxed its atoms and its period. A real interface has many local structures, and this is only one.", "method": "Plane-wave PAW DFT in our DFT code, with waves that fade out about a cutoff of 510 eV and end at 561, the one k-point (¼, ¼, ¼) and 0.01 eV of Gaussian smearing. The meta-GGA r²SCAN and the screened hybrid HSE06 each relaxed all the atoms, at a fixed lattice. The learned potential PET-MAD, which knows no charge, relaxed 12 starts of the bare defect and 14 with the passivant, and proposed their forms. Rough neutral single points, and then the relaxed states' orbitals, suggested which charges could be stable with the Fermi level between about -1.6 and 4.7 eV on HSE06's scale below. No charge past ±4 was tried, nor past ±2 in a cell that differs from the clean one only by an O atom or an added H. r²SCAN relaxed the likeliest forms, and any that were built by rule, with the charge +1, 0 or −1 when bare and 0 or −2 with the passivant. HSE06 relaxed the lowest of them, and further starts. Each charge's lowest state was then solved again with a free spin and a search for lower electronic states. A charge counts only if it stays at the defect, and its periodic images are removed by this study's own solution of Komsa and Pasquarello's model for layered dielectrics. The single points are only of the charges that HSE06 holds. So small a cell can't show a shallow level. A layer's band edges are calculated apart, in the same functional on a k-mesh, and lined up by the potential at its inner atoms. They are the bulk material's, and lack a thin layer's confinement, though a monolayer's are those of the lone sheet. A crystal's have r²SCAN's shift from spin–orbit coupling, which nothing else has, and a glass's lie in the tails of its bands. No energy has vibrations or temperature.", "known_errors": "Against 10 measured activation energies of H₂'s reaction with dangling bonds and of the H's loss, with zero-point terms, HSE06 was 0.35 eV off on average (16% of their size). That missed our marks, but beat predicting no change between like cases. The others' mean misses were: HISS 0.36 eV (17%), r²SCAN 0.39 eV (18%). At the Si and Ge of a channel, its barriers counted from H₂ in the gas were on average 0.33 eV too low (21%), and its energies to free an H atom 0.48 eV too high (18%). Some of the measured barriers count from H₂ dissolved in the oxide, which could move that first error by 0.1 eV (6%) either way. Those are all in Si, SiGe, SiC or SiO₂, and no other material's, passivant's or step's energy was checked. r²SCAN's anharmonic X–H stretches were on average 2.6% from 12 measured ones, some of them on free surfaces. That failed our check, as it did no better between like cases than predicting no change. Against 10 measured levels of dangling bonds at Si and SiC under SiO₂, HSE06 was 0.58 eV off on average (28% of the gap). That failed our check, as it did no better between like cases than predicting no change. On Si its +1/0 levels were on average 0.31 eV too low (28%), and its 0/−1 levels 0.13 eV too high (12%). On SiC those of a C adatom over a second-layer C, which may not be the measured centre, were 2.01 eV too high (62%). On the hollow site, which was tried afterwards, its +1/0 level was 0.43 eV too low (13%), and its 0/−1 level 0.92 eV too high (28%). Against 46 measured levels of main-group defects in bulk crystals, placed in the middle of such stacks' channels, HSE06 gave a value for 43, and was 0.13 eV off on average (7% of the gap). That missed our marks, but beat predicting no change between like cases. Against 24 measured levels of transition metals placed likewise, HSE06 was 0.18 eV off on average (13% of the gap). That passed our check. Against 9 measured levels in insulators, which are less surely assigned, HSE06 gave a value for 7, and was 0.54 eV off on average (8% of the insulator's calculated gap), mostly too low. That missed our marks, but beat predicting no change between like cases. Against 36 measured valence offsets at insulators, HSE06 was 0.73 eV off on average (36% of their size), mostly too low. That missed our marks, but beat predicting no change between like cases. HSE06's isotropic hyperfine couplings were a median of 22% from 9 measured ones. That missed our marks, but beat predicting no change between like cases. This stack's HSE06 barrier for holes from 4H-SiC into amorphous SiO₂, at its (0001) face, is 0.64 eV (23%) under the median of 4 laboratories' measurements, which span 1.1 eV. This stack's HSE06 barrier for electrons from the valence edge of 4H-SiC into amorphous SiO₂, at its (0001) face, is 0.72 eV (12%) under one laboratory's measurement. A 4×4 k-mesh moved r²SCAN's formation energies of seven defects by up to 0.03 eV (about 1%) in a stack on Si that is 12 Å wide, and a Si vacancy's by 0.18 eV (about 5%) in one of 11 Å. The search for forms had one round unless the method says two, and it can miss a lower one, above all in a glass. After one round, a harder search put some charge over 0.1 eV lower in r²SCAN in 18 of 70 random defects, by 0.55 eV on average (19% of those formation energies) and up to 1.3. After two, a third round did so in 8 of 50 others, by 0.47 eV on average (23% of those formation energies) and up to 1.0. A state with fewer than two unpaired electrons had our DFT code's light search for lower electronic states, and its standard one lowered none of 180 such states. In 139 defects, VASP's r²SCAN levels on the same structures differed by 0.02 eV on average (0.8% of the first layer's HSE06 gap). In 73 cases drawn at random, a wider search from another seed found a passivated form over 0.1 eV lower in r²SCAN for 21, by up to 3.44 eV (74% of its binding energy). In 69 cases, VASP's r²SCAN binding energy on the same structures differed by 0.03 eV on average (0.5%).", "notes": ["Bare: The defect may have further levels in its own layer's wider gap, since a charge whose orbital lies in the bands of 4H-SiC can't be kept on it here.", "With the passivant: Other charges were tried only in r²SCAN, which gave none that HSE06 took up. This cell can't show a shallow level.", "With the passivant: The defect may have further levels in its own layer's wider gap, since a charge whose orbital lies in the bands of 4H-SiC can't be kept on it here."], "conventions": "Edges, levels and orbitals count from each functional's own valence edge of 4H-SiC, where that layer comes nearest to the bare defect. A built-in field makes that edge vary with depth, which moves any energy that changes the charge. A binding energy is what it takes to remove the passivant, and a reaction energy is negative where passivation gives energy off. A solid element has its r²SCAN structure, a dense k-mesh, and no spin unless it's Cr, Mn, Fe, Co or Ni. An energy at an edge or at mid-gap has the Fermi level there in 4H-SiC, and each defect in its lowest held charge. Atoms keep their numbers in the clean stack, added ones follow those, and z runs across the layers. Each near atom is at its periodic image nearest the defect, so a bond may cross the cell's edge. An IAO charge is an atom's charge in our DFT code's intrinsic atomic orbitals.", "band_edges_eV": {"HSE06": {"4H-SiC": {"valence": 0.0, "conduction": 3.13}, "amorphous SiO₂": {"valence": -2.35, "conduction": 5.12}}, "HISS": {"4H-SiC": {"valence": 0.0, "conduction": 3.67}, "amorphous SiO₂": {"valence": -2.7, "conduction": 5.84}}, "TASK": {"4H-SiC": {"valence": 0.0, "conduction": 2.96}, "amorphous SiO₂": {"valence": -2.17, "conduction": 6.33}}, "r²SCAN": {"4H-SiC": {"valence": 0.0, "conduction": 2.6}, "amorphous SiO₂": {"valence": -1.92, "conduction": 4.44}}, "G₀W₀ from HSE06, in the bulk crystal, on HSE06's scale, with no like correction to the defect's levels": {"known_error": "G₀W₀'s edges aren't shown to be better than the hybrids'. It has no vertex terms or vibrations, its gap of Si is 1.41 eV, or 26% over the 1.12 measured at room temperature, and a start from r²SCAN made seven crystals' gaps 6 to 15% narrower.", "4H-SiC": {"valence": -0.68, "conduction": 3.01}}}, "reaction_energy_at_mid-gap_eV": {"exchanging atoms with α-rhombohedral B and Si": {"HSE06": -0.99, "HISS": -0.87, "r²SCAN": -1.09}}, "effect on the gap of 4H-SiC": {"bare, it has a deep level in the gap; with the passivant, it is neutral across the gap": ["HSE06", "HISS", "r²SCAN"]}, "lowest_held_charges_as_the_Fermi_level_rises_through_that_gap": {"bare": {"HSE06": ["+1", "0", "−1"], "HISS": ["+1", "0", "−1"], "TASK": ["+1", "0"], "r²SCAN": ["+1", "0"]}, "passivated": {"HSE06": ["0"], "HISS": ["0"], "r²SCAN": ["0"]}}, "charge_transition_levels_eV": {"bare": {"+1/0": {"HSE06": 2.06, "HISS": 2.41, "TASK": 1.52, "r²SCAN": 1.5}, "0/−1": {"HSE06": 3.11, "HISS": 3.63, "TASK": 3.08, "r²SCAN": 2.72}}, "passivated": "No deep level was found."}, "agreement_of_the_functionals": {"all_give_the_reaction_with_the_elements_one_sign": true, "all_give_one_effect_on_the_gap": true}, "bare_at_mid-gap_in_HSE06": [{"charge": "+1", "net_spin_moment_mu_B": 0, "atoms": [{"atom": "Si188", "bonds_angstrom": {"O274": 1.558, "O224": 1.594, "O276": 1.622, "O244": 1.756}, "bond_angles_degrees": [87.5, 101.1, 113.5, 114.1, 117.6, 117.8], "iao_charge": 1.84, "iao_charge_in_the_clean_stack": 1.55}], "new_bonds_angstrom": {"Si188–O244": 1.76}, "largest_move_of_a_host_atom_angstrom": {"within 5 Å": 0.95, "beyond": 0.1}, "included_correction_for_periodic_images_eV": 0.2}], "passivated_in_HSE06": [{"charge": "0", "net_spin_moment_mu_B": 0, "atoms": [{"atom": "B283", "bonds_angstrom": {"O274": 1.344, "O276": 1.363, "O224": 1.383}, "bond_angles_degrees": [116.9, 119.5, 123.5], "iao_charge": 0.71}], "new_bonds_angstrom": {"O224–B283": 1.38, "O274–B283": 1.34, "O276–B283": 1.36}, "largest_move_of_a_host_atom_angstrom": {"within 5 Å": 0.35, "beyond": 0.13}, "included_correction_for_periodic_images_eV": 0.0, "near_atoms_angstrom": {"B283": [0.0, 0.0, 0.0], "O274": [-0.85, -0.97, 0.38], "O276": [0.9, 0.43, 0.93], "O224": [0.06, 0.51, -1.29], "Si203": [2.45, 0.47, 0.46], "Si205": [-1.06, 0.29, -2.43], "O244": [2.63, -0.81, -0.53], "Si199": [-1.72, -2.29, 0.14], "O248": [-2.39, 0.0, -1.58], "O247": [2.67, 1.91, -0.24], "O278": [1.2, -2.75, -1.62], "Si200": [2.42, -2.43, -0.6], "O232": [-1.36, -3.06, -1.24], "O245": [0.53, 3.55, 0.11], "O230": [-0.75, -0.98, -3.38], "H182": [2.48, -0.13, -2.75], "O227": [1.96, -3.05, 0.82]}}], "charges_tried_and_not_held_with_the_passivant": {"r²SCAN": {"−2": "an electron lay in the stack's own empty states, wholly or in part"}}, "run_times": ["r²SCAN relaxation in our DFT code, 10 runs (281 to 282 atoms): 48 to 235 s each on 16 vCPUs (AMD EPYC, Intel Xeon, Intel Xeon 6975P-C).", "search of the defect's forms with the learned potential PET-MAD, 2 runs (281 atoms): 264 to 273 s each on 16 vCPUs (AMD EPYC).", "r²SCAN single point with a search for lower states in our DFT code, 5 runs (281 to 282 atoms): 100 to 136 s each on 16 vCPUs (AMD EPYC).", "r²SCAN rough single points on the proposed forms in our DFT code, 3 runs (281 atoms): 36 to 81 s each on 16 vCPUs (AMD EPYC).", "HSE06 relaxation in our DFT code, 2 runs (281 to 282 atoms): 221 to 350 s each on 16 vCPUs (AMD EPYC, Intel Xeon 6975P-C).", "HSE06 single point with a search for lower states in our DFT code, 4 runs (281 to 282 atoms): 29 to 39 s each on one H200.", "HSE06 relaxation in our DFT code, 3 runs (281 atoms): 17 to 24 s each on one H200.", "HISS single point with a search for lower states in our DFT code, 4 runs (281 to 282 atoms): 45 to 70 s each on one H200.", "TASK single point with a search for lower states in our DFT code, 4 runs (281 to 282 atoms): 84 to 143 s each on 16 vCPUs (AMD EPYC).", "HSE06 single point with a search for lower states in our DFT code (281 atoms): 1,067 s on 32 vCPUs (AMD EPYC 9755).", "HISS single point with a search for lower states in our DFT code (281 atoms): 1,272 s on 32 vCPUs (AMD EPYC 9755)."]}